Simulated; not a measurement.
{"formula": "Mn3Ge", "space_group": "Pm-3m", "property": "thermal expansion", "method": {"name": "the quasi-harmonic approximation to first order (Grüneisen's relation), by finite displacements in r²SCAN", "program": "The DFT code for the forces and stresses, with our own scripts for the phonons and their sums", "known_error": "In our test of r²SCAN on 24 metals, mostly elements, the mean coefficient near 300 K was typically 10% from the measured one, and nine in ten were within 27%."}, "notes": ["The phonons are frozen waves at 6 special wavevectors, in supercells of up to 24 atoms, with the crystal pulled and pushed by up to 0.8%.", "The modes and the stiffness are kept as at 0 K, so above 300 K a real crystal's coefficient usually rises further than these do.", "The full quasi-harmonic approximation, which lets the crystal soften as it swells, is no surer than the first order. Here the full approximation takes each frequency as a straight line in the strain. In our test on seven cubic crystals, a fifth to a third of its rise over the first-order value came from that simplification.", "The listed modes are at the volume of 0 K, and their Grüneisen parameters are for pressure from all sides. A single mode's is less sure than a group's, above all at a low frequency.", "Left out are defects, melting and other changes of phase, and any anharmonicity beyond the modes' shift with strain.", "The spins are held in their order of 0 K at every temperature, so the change of volume as that order is lost, as in Invar, is left out too, as is their heat capacity.", "In our test the first-order coefficient in plain r²SCAN was 15% too low for Ti, and 11% for Cu.", "In our test of r²SCAN on magnetic metals, the mean coefficient was 1% too high for Fe, 18% too high for Co, 19% too low for Ni (against values from memory), and 2.4 times the measured one for Cr, which is near its Néel point.", "A mean coefficient is over the directions, and at one temperature unless a range is named. The bulk moduli are Reuss's bound. Those at 0 and 300 K are the static lattice's at those temperatures' volumes, so they have only the softening that comes from swelling. The modes are grouped by frequency, and their Grüneisen parameters are weighted by heat capacity. Those, the thermal pressures and any compliances are at the volume of 0 K with zero-point motion, and the mean coefficient is the thermal pressure over three times the modulus there.", "Wavevectors q are in the reciprocal axes of the conventional cell.", "The remaining notes are on the crystal's structure and ground state.", "A real form can lie above another if it is made at high pressure or temperature. DFT can also misrank two forms, as r²SCAN puts rutile above anatase, and hcp Co above bcc.", "A non-collinear magnetic order, of which none was calculated, may be lower.", "r²SCAN can give a metal moments that are too large, or that the real one lacks, and can choose the wrong order.", "r²SCAN's large moments on Mn made several metals' volumes over 5% too large in our tests."], "caution": "The crystal's structure or ground state is in some doubt; see the notes after the results.", "values": {"mean_linear_expansion_at_300_K_1e-6_per_K": 19.9, "mean_linear_expansion_by_temperature_1e-6_per_K": {"100 K": 12.1, "200 K": 18.2, "300 K": 19.9, "400 K": 21, "500 K": 21, "700 K": 22, "1000 K": null, "1300 K": null}, "mean_linear_expansion_from_300_to_1000_K_1e-6_per_K": null, "fully_quasi_harmonic_expansion_at_300_K_1e-6_per_K": 22, "electrons_part_of_expansion_1e-6_per_K": 0.6, "mean_gruneisen_parameter_at_300_K": 1.66, "mean_frequency_by_third_of_the_modes_cm-1": {"lowest": 122, "middle": 179, "highest": 240}, "gruneisen_parameter_by_third_of_the_modes": {"lowest": 1.5, "middle": 1.7, "highest": 1.8}, "part_of_mean_expansion_by_third_of_the_modes_1e-6_per_K": {"lowest": 6.0, "middle": 6.5, "highest": 6.8}, "thermal_pressure_at_300_K_MPa_per_K": 4.7, "zero_point_swelling_percent_of_volume": 0.81, "volume_at_300_K_Å3_per_atom": 14.1, "density_at_300_K_g_per_cm3": 6.99, "static_bulk_modulus_GPa": 82, "bulk_modulus_at_0_K_GPa": 79, "bulk_modulus_at_300_K_GPa": 74, "heat_capacity_at_constant_pressure_at_300_K_J_per_K_mol_atoms": 24.5, "specific_heat_at_300_K_J_per_g_K": 0.413, "electrons_part_of_heat_capacity_J_per_K_mol_atoms": 0.4, "calculated_wavevectors": [{"at": "q = (1/6, 0, 0)", "percent_of_zone": 7.4, "modes_as_cm-1_and_gruneisen_parameter": [[50, 1.7], [50, 1.7], [59, 2.5], [178, 2.06], [179, 1.51], [179, 1.51], [184, 1.41], [210, 1.58], [210, 1.58], [253, 1.66], [269, 1.88], [269, 1.88]]}, {"at": "q = (1/3, 1/6, 0)", "percent_of_zone": 29.6, "modes_as_cm-1_and_gruneisen_parameter": [[83, 1.0], [106, 1.6], [140, 1.9], [154, 1.7], [172, 1.56], [176, 1.42], [182, 1.72], [209, 1.79], [218, 1.76], [233, 1.94], [246, 1.68], [250, 1.85]]}, {"at": "q = (1/3, 1/3, 1/6)", "percent_of_zone": 29.6, "modes_as_cm-1_and_gruneisen_parameter": [[102, 1.5], [119, 1.4], [152, 1.4], [153, 1.4], [156, 1.8], [166, 1.7], [178, 1.66], [199, 1.62], [212, 1.79], [233, 1.96], [251, 1.81], [261, 1.74]]}, {"at": "X", "percent_of_zone": 3.7, "modes_as_cm-1_and_gruneisen_parameter": [[116, 1.8], [116, 1.8], [155, 1.4], [155, 1.4], [156, 1.7], [168, 2.0], [172, 3.09], [192, 1.54], [215, 1.72], [215, 1.72], [260, 1.8], [260, 1.8]]}, {"at": "q = (1/2, 1/3, 0)", "percent_of_zone": 14.8, "modes_as_cm-1_and_gruneisen_parameter": [[100, 1.0], [123, 1.5], [128, 1.5], [140, 2.0], [168, 1.1], [178, 1.65], [202, 1.67], [202, 2.29], [205, 1.89], [233, 1.69], [235, 1.71], [245, 1.85]]}, {"at": "q = (1/2, 1/3, 1/3)", "percent_of_zone": 14.8, "modes_as_cm-1_and_gruneisen_parameter": [[107, 1.0], [120, 1.2], [133, 1.7], [144, 1.2], [145, 1.2], [154, 1.7], [163, 1.1], [168, 1.6], [240, 1.98], [250, 1.92], [254, 1.82], [271, 1.78]]}]}, "measured": ["Measured on Mn3Ge (hexagonal, P63/mmc): bulk modulus 66 GPa (resonant ultrasound spectroscopy).", "Measured on Mn3Ge (hexagonal kagome, antiferromagnetic, P63/mmc): bulk modulus 65.9 GPa (single crystal, 300 K, resonant ultrasound spectroscopy)."], "structure": {"cell": {"a": 3.809}, "sites": [["Mn", "3c", 0, 0.5, 0.5], ["Ge", "1a", 0, 0, 0]], "relaxed_in": "r²SCAN", "starting_structure": "a calculated one from the Materials Project"}, "ground_state": {"method": "r²SCAN", "program": "dft", "energy_above_hull_meV_per_atom": 21, "magnetic_order": "antiferromagnetic"}, "notes_on_the_results": {"notes": ["As a check, a set that samples the zone more coarsely (3 special wavevectors, in supercells of up to 16 atoms) gives a mean coefficient of 20.3 × 10⁻⁶/K and a mean Grüneisen parameter of 1.69. Both sets were chosen by the learned potential PET-OMat, which gives 8.9 × 10⁻⁶/K for the mean coefficient, on a structure that the potential relaxed and DFT didn't.", "By 1000 K its mean length has changed by over 1.7%, beyond which this first-order theory isn't trusted. At face value, and if the crystal stays solid, its mean coefficients in 10⁻⁶/K are 22.6 at 1000 K, 23.3 at 1300 K and an average of 21.6 from 300 to 1000 K, none of which is counted as a result.", "In the coarser set of wavevectors, the Grüneisen parameters of the groups of modes differ by up to 0.08, and their mean frequencies by up to 1%.", "No mode at these wavevectors has a negative Grüneisen parameter.", "In DFT the crystal has no imaginary mode at the wavevectors that were calculated for these numbers, near the volume that zero-point motion gives it. The electrons are smeared by 0.25 eV, which can hide an instability that comes from states near the Fermi level. The crystal is stable throughout the zone in the learned potential PET-OMat, on a structure that the potential relaxed and DFT didn't.", "A separate calculation of its harmonic spectrum, by frozen waves, found no imaginary mode at its own wavevectors.", "The remaining notes are on the crystal's structure and ground state.", "Another structure of this formula, one from our own calculations in space group I4/mmm, lies 15 meV per atom below the crystal.", "In its magnetic order, a distortion strains the crystal by up to 1.4% and shifts atoms by up to 0.07 Å, which is averaged out in the structure that is given."]}, "run_times": {"this_property": ["The learned potential PET-OMat, relaxation, and quasi-harmonic phonons in supercells (4-atom unit cell): 36 s on 4 vCPUs (Intel Xeon).", "r²SCAN single point, 88 runs (spin-polarised): from 14 s (8 atoms, 1,210 k-points) to 2.1 min (24 atoms, 96 k-points, 528 eV cutoff) on 16 vCPUs (AMD EPYC), summing to 92 min.", "Together these used 25 vCPU-hours."]}}